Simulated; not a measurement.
{"formula": "Ag3RuO3F3", "space_group": "R3", "property": "Bader charges", "method": {"name": "r²SCAN, with Bader's analysis of the density", "program": "our DFT code", "known_error": "In our tests on over 100 crystals, our DFT code's and VASP's mean charges of an element differed by 0.01 e in the median, and by about 0.3 e at most, in perchlorates, where our DFT code's match a calculation with all the electrons."}, "notes": ["Sites are numbered by element in the order of the structure's list, and are given only where an element's atoms differ by 0.05 e or more.", "A Bader charge is not an oxidation state: in a salt it's usually smaller, and in an alloy it also counts how the atoms share the space.", "Our own script averages the atoms' charges, and gives any maximum of the density on a bond between two like atoms of a non-metal or metalloid to those atoms.", "Electrons between the atoms, as in an electride, count as an atom's unless the density has a maximum there.", "The remaining notes are on the crystal's structure and ground state.", "Without a U, r²SCAN can turn an insulating oxide or halide with moments into a metal.", "r²SCAN can give a metal moments that are too large, or that the real one lacks, and can choose the wrong order."], "caution": "The crystal's structure or ground state is in some doubt; see the notes after the results.", "structure": {"cell": {"a": 5.857, "c": 13.473}, "sites": [["Ag", "3a", 0, 0, 0], ["Ag", "3a", 0, 0, 0.2274], ["Ag", "3a", 0, 0, 0.5001], ["Ru", "3a", 0, 0, 0.7648], ["O", "9b", 0.0203, 0.2797, 0.8286], ["F", "9b", 0.086, 0.7075, 0.3338]], "relaxed_in": "r²SCAN", "starting_structure": "a calculated one from the Open Quantum Materials Database"}, "values": {"mean_charges_e": {"Ag": 0.85, "Ru": 2.2, "O": -0.86, "F": -0.72}, "charges_of_unlike_sites_e": {"Ag1": 0.78, "Ag2": 0.9, "Ag3": 0.86}, "mean_basin_volumes_Å3": {"Ag": 17.4, "Ru": 9.7, "O": 11.8, "F": 12.0}}, "ground_state": {"method": "r²SCAN", "program": "our DFT code", "energy_above_hull_meV_per_atom": 17, "magnetic_order": "ferromagnetic"}, "notes_on_the_results": {"notes": ["The remaining notes are on the crystal's structure and ground state.", "The Ru ions lie on a symmetry axis and, by a rough count from the net moment, may have their d level partly filled. Uniform strains that split it led to no clearly lower state, but no run started from a Jahn–Teller distortion that alternates from ion to ion. So r²SCAN could have missed a gap that needs such a distortion, or an order of the orbitals or charges.", "The ground state leaves out spin–orbit coupling, which is strong on Ru, and can change or remove the moments, and with them the order and any gap."]}, "run_times": {"this_property": ["Our DFT code, r²SCAN single point with Bader charges (10 atoms, 784 k-points, spin-polarised): 39 s on 16 vCPUs (AMD EPYC)."]}}